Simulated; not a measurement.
{"formula": "RbGdCdS3", "space_group": "Cmcm", "property": "electric field gradients and quadrupole couplings", "method": {"name": "r²SCAN+rVV10", "program": "dft", "known_error": "In our tests on 74 crystals, none a known magnet or with a U, 83 quadrupole couplings lay typically 10% from the measured ones, but small ones can be far off, and in four salts with nearly degenerate d orbitals Fe's Mössbauer splittings were mostly 1.6 to 3 times too large."}, "notes": ["The gradients are for atoms at rest. Vzz is the tensor's principal value of largest size. A coupling is the size of eQVzz/h, for the isotope's tabulated quadrupole moment Q (Stone, IAEA, INDC(NDS)-0833, 2021). A site's number counts its element's sites in the structure's order.", "Spin–orbit coupling is left out, which can move the gradients at and beside Gd. In our tests it moved some heavy elements' by next to nothing, and Bi's in Bi₂Se₃ by over half.", "The gradient at Gd is less sure than the known error says: in our tests on three metals, Gd's was 0.4 to 1.6 times the measured one.", "The gradients are those of the magnetic state, whose order, uneven filling of the orbitals or slight distortion can give a site a gradient or an asymmetry that the structure's symmetry forbids. Where it makes a site's atoms differ, the largest is given. An NQR line leaves out the hyperfine field of that order, which would split it.", "The remaining notes are on the crystal's structure and ground state.", "The gap in r²SCAN+rVV10 is typically 20 to 30% too narrow, by our tests.", "r²SCAN+rVV10 can choose the wrong magnetic order, or give one to a crystal that really has none."], "caution": "Some of these results are doubtful; see the notes after them.", "structure": {"cell": {"a": 4.136, "b": 14.574, "c": 10.766}, "sites": [["Rb", "4c", 0, 0.2598, 0.25], ["Gd", "4a", 0, 0, 0], ["Cd", "4c", 0, 0.5428, 0.25], ["S", "4c", 0, 0.9386, 0.25], ["S", "8f", 0, 0.3757, 0.5485]], "relaxed_in": "r²SCAN+rVV10", "starting_structure": "a calculated one from the Alexandria database"}, "values": {"sites": {"Rb": {"Vzz_1e21_V_per_m2": 1.67, "asymmetry": 0.69, "Vzz_axis": "along a", "isotope": "87Rb", "quadrupole_coupling_size_MHz": 5.39, "highest_NQR_line_MHz": 2.9}, "Gd": {"Vzz_1e21_V_per_m2": 8.83, "asymmetry": 0.69, "isotope": "155Gd", "quadrupole_coupling_size_MHz": 271, "highest_NQR_line_MHz": 146}, "Cd": {"Vzz_1e21_V_per_m2": -8.75, "asymmetry": 0.01}, "S1": {"Vzz_1e21_V_per_m2": 4.22, "asymmetry": 1.0, "isotope": "33S", "quadrupole_coupling_size_MHz": 7.09, "highest_NQR_line_MHz": 4.09}, "S2": {"Vzz_1e21_V_per_m2": 7.9, "asymmetry": 0.09, "isotope": "33S", "quadrupole_coupling_size_MHz": 13.3, "highest_NQR_line_MHz": 6.64}}}, "ground_state": {"method": "r²SCAN+rVV10", "program": "dft", "energy_above_hull_meV_per_atom": 40, "magnetic_order": "antiferromagnetic"}, "notes_on_the_results": {"notes": ["Where the asymmetry is near 1, Vzz's sign and axis say little."]}, "run_times": {"this_property": ["r²SCAN+rVV10 single point with electric field gradients (24 atoms, 72 k-points, spin-polarised): 64 s on 16 vCPUs (Intel Xeon)."]}}